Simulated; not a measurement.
{"formula": "Sr2MnIr4Ge3", "space_group": "P-4m2", "property": "electric field gradients and quadrupole couplings", "method": {"name": "r²SCAN", "program": "dft", "known_error": "These runs use the DFT code's usual PAW data, as the ground state did."}, "notes": ["The gradients are for atoms at rest. Vzz is the tensor's principal value of largest size. A coupling is the size of eQVzz/h, for the isotope's tabulated quadrupole moment Q (Stone, IAEA, INDC(NDS)-0833, 2021). A site's number counts its element's sites in the structure's order.", "Spin–orbit coupling is left out, which can move the gradients at and beside Ir. In our tests it moved some heavy elements' by next to nothing, and Bi's in Bi₂Se₃ by over half.", "The gradients are those of the magnetic state, whose order, uneven filling of the orbitals or slight distortion can give a site a gradient or an asymmetry that the structure's symmetry forbids. Where it makes a site's atoms differ, the largest is given. An NQR line leaves out the hyperfine field of that order, which would split it.", "The remaining notes are on the crystal's structure and ground state.", "r²SCAN can give a metal moments that are too large, or that the real one lacks, and can choose the wrong order."], "caution": "Some of these results are doubtful; see the notes after them.", "values": {"sites": {"Sr": {"Vzz_1e21_V_per_m2": 1.12, "asymmetry": 0.65, "isotope": "87Sr", "quadrupole_coupling_size_MHz": 8.25, "highest_NQR_line_MHz": 1.33}, "Mn": {"Vzz_1e21_V_per_m2": 1.49, "asymmetry": 0.0, "isotope": "55Mn", "quadrupole_coupling_size_MHz": 11.9, "highest_NQR_line_MHz": 3.56}, "Ir1": {"Vzz_1e21_V_per_m2": 14.8, "asymmetry": 0.0, "Vzz_axis": "along c", "isotope": "191Ir", "quadrupole_coupling_size_MHz": 291, "highest_NQR_line_MHz": 146}, "Ir2": {"Vzz_1e21_V_per_m2": 13.3, "asymmetry": 0.0, "Vzz_axis": "along c", "isotope": "191Ir", "quadrupole_coupling_size_MHz": 262, "highest_NQR_line_MHz": 131}, "Ir3": {"Vzz_1e21_V_per_m2": -15.1, "asymmetry": 0.85, "Vzz_axis": "along c (towards a neighbouring Ge)", "isotope": "191Ir", "quadrupole_coupling_size_MHz": 297, "highest_NQR_line_MHz": 166}, "Ge1": {"Vzz_1e21_V_per_m2": -3.02, "asymmetry": 0.0, "isotope": "73Ge", "quadrupole_coupling_size_MHz": 14.3, "highest_NQR_line_MHz": 2.39}, "Ge2": {"Vzz_1e21_V_per_m2": -4.07, "asymmetry": 0.03, "isotope": "73Ge", "quadrupole_coupling_size_MHz": 19.3, "highest_NQR_line_MHz": 3.21}}}, "structure": {"cell": {"a": 4.245, "c": 10.391}, "sites": [["Sr", "2g", 0, 0.5, 0.2504], ["Mn", "1a", 0, 0, 0], ["Ir", "1c", 0.5, 0.5, 0.5], ["Ir", "1d", 0, 0, 0.5], ["Ir", "2g", 0, 0.5, 0.8693], ["Ge", "1b", 0.5, 0.5, 0], ["Ge", "2g", 0, 0.5, 0.6255]], "relaxed_in": "r²SCAN", "starting_structure": "a calculated one from the Alexandria database"}, "ground_state": {"method": "r²SCAN", "program": "dft", "energy_above_hull_meV_per_atom": 22, "magnetic_order": "antiferromagnetic"}, "notes_on_the_results": {"notes": ["By Löwdin's projections in the DFT code, Ir1's d orbitals hold 8.10 electrons, and dxy + dx²−y² − (dxz + dyz)/2 − dz² is −0.23, with z along the axis of Vzz; Ir2's d orbitals hold 8.11 electrons, and dxy + dx²−y² − (dxz + dyz)/2 − dz² is −0.24, with z along the axis of Vzz; Ir3's d orbitals hold 8.23 electrons, and dxy + dx²−y² − (dxz + dyz)/2 − dz² is +0.13, with z along the axis of Vzz. These counts move charge from anions to cations, so they compare only between sites with like neighbours, and to about 0.03 electron. A positive imbalance makes Vzz more positive, but uneven p orbitals, which aren't counted, often outweigh it.", "The gradient at Ir1, Ir2 and Ir3 is less sure than the known error says.", "At Sr, Mn, Ge1 and Ge2, a coarser mesh of k-points may change the gradient by up to a quarter, or by 0.04 × 10²¹ V/m² where it is small.", "Where the asymmetry is near 1, Vzz's sign and axis say little."]}, "run_times": {"this_property": ["r²SCAN single point with electric field gradients (20 atoms, 486 k-points, spin-polarised): 2.1 min on 16 vCPUs (Intel Xeon).", "r²SCAN single point with electric field gradients on a coarser k-mesh as a check (20 atoms, 256 k-points, spin-polarised): 11 min on 4 vCPUs (Intel Xeon).", "r²SCAN single point (20 atoms, 256 k-points, spin-polarised): 1.9 min on 16 vCPUs (AMD EPYC).", "Together these used 1.8 vCPU-hours."]}}